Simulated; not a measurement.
{"formula": "Sr2CuSn3", "space_group": "Fmmm", "property": "relaxed structure and formation energy", "method": {"name": "r²SCAN", "program": "dft", "known_error": "On alloys and other crystals with few anions or none in our tests, it missed measured formation enthalpies by 0.05 eV per atom and volumes by 1.5% on average. Its competing phases and elements may have used any of our builds. Put on one zero, their energies agreed within 0.13 meV per atom in nine of ten, but about one magnetic run in fifty ended in another state."}, "notes": ["A learned potential took the relaxation's first steps, and DFT finished it. No distortion of lower symmetry was looked for, except any that an order of spins or orbitals brings, so the crystal may be unstable against one.", "The values with spin–orbit coupling rest on a further run, with no atom moved. All the others leave it out.", "The hull is built from a list of measured and predicted phases of these elements, in the same method. Most of those were relaxed by a learned potential and then loosely by DFT, which in a few left the potential's cell as it was.", "In our tests the cohesive energies of 22 transition metals missed by 0.4 eV per atom on average, and a compound carries its elements' errors in proportion.", "The states at the Fermi level are averaged over about 0.1 eV.", "A label such as Sr1 counts that element's sites, in the structure's order.", "The formation energy is relative to fcc Sr (ferromagnetic in r²SCAN, unlike the real metal; the moments lower that metal by about 8 meV per Sr atom), fcc Cu and grey Sn.", "Our list of phases has no other structure of this formula, so none was compared.", "r²SCAN puts grey tin, the reference for Sn, about 0.1 eV per atom too far below white tin, the metal (against the real difference in Mehl et al., arXiv:2010.07168). So a metal's formation energy can be about 0.1 eV too high for each Sn atom, as our fit to measured intermetallics also finds, with a wide scatter. That changes its energy above the hull only where elemental Sn is a competing phase."], "values": {"formation_energy_eV_per_atom": -0.565, "energy_above_hull_meV_per_atom": 11, "cohesive_energy_eV_per_atom": 3.44, "band_gap_eV": 0.0, "states_at_fermi_level_per_eV_per_atom": 0.2, "unenhanced_sommerfeld_coefficient_mJ_per_K2_per_mol_of_atoms": 0.46, "density_g_per_cm3": 5.55, "volume_Å3_per_atom": 29.68, "magnetic_order": "none", "formation_energy_with_spin_orbit_eV_per_atom": -0.567, "band_gap_with_spin_orbit_eV": 0.0, "states_at_fermi_level_with_spin_orbit_per_eV_per_atom": 0.2, "dimensions_of_bonding": 3, "is_polar": false, "nearest_neighbours_Å": {"Cu–Sn": 2.51, "Sr–Sn": 3.55}, "neighbours": {"Sr1": "8 Sn at 3.55 Å and 4 Cu at 3.58 Å", "Sr2": "10 Sn (4 at 3.58, 2 at 3.64 and 4 at 3.66 Å) and 2 Cu at 3.68 Å", "Cu": "3 Sn (2 at 2.51 and 1 at 2.52 Å) and 6 Sr (4 at 3.58 and 2 at 3.68 Å)", "Sn1": "1 Cu at 2.52 Å, 2 Sn at 2.83 Å and 6 Sr (4 at 3.55 and 2 at 3.64 Å)", "Sn2": "1 Cu at 2.51 Å, 2 Sn at 2.81 and 2.83 Å and 6 Sr (2 at 3.55, 2 at 3.58 and 2 at 3.66 Å)"}, "lowest_mixture_of_other_formulas": [{"formula": "SrCuSn2", "space_group": "Cmcm", "share_of_atoms": 0.667, "formation_energy_eV_per_atom": -0.466, "structure_is_from": "the Materials Project"}, {"formula": "SrSn", "space_group": "Cmcm", "share_of_atoms": 0.333, "formation_energy_eV_per_atom": -0.795, "structure_is_from": "the Materials Project"}], "energy_above_that_mixture_meV_per_atom": 11}, "structure": {"cell": {"a": 9.23, "b": 9.626, "c": 16.036}, "sites": [["Sr", "8f", 0.25, 0.25, 0.25], ["Sr", "8h", 0, 0.2408, 0], ["Cu", "8i", 0, 0, 0.3317], ["Sn", "8i", 0, 0, 0.1747], ["Sn", "16n", 0.2332, 0, 0.4125]], "relaxed_in": "r²SCAN", "before_relaxation": {"source": "a calculated one from the Alexandria database", "space_group": "Fmmm", "cell": {"a": 9.328, "b": 9.597, "c": 16.205}, "sites": [["Sr", "8f", 0.25, 0.25, 0.25], ["Sr", "8h", 0, 0.2409, 0], ["Cu", "8i", 0, 0, 0.3317], ["Sn", "8i", 0, 0, 0.1745], ["Sn", "16n", 0.2336, 0, 0.4125]]}}, "notes_on_the_results": {"notes": ["The relaxed crystal is itself among the listed phases, one from Alexandria.", "No moments survive from a start with parallel spins.", "Its electrons could fill whole bands, but these overlap the next by at least 0.92 eV."]}, "run_times": {"relaxation_and_ground_state": ["The learned potential PET-MAD, first guess at the structure, which DFT may not use (12 atoms): 13 s on 4 vCPUs (Intel Xeon).", "r²SCAN single point, 4 runs (12 atoms): from 12 s (32 k-points, spin-polarised) to 60 s (256 k-points) on 4 vCPUs, summing to 1.8 min.", "r²SCAN relaxation (12 atoms, 128 k-points, 5 steps): 80 s on 4 vCPUs (Intel Xeon Platinum 8175M).", "r²SCAN single point with band energies (12 atoms, 147 k-points, bands at 110 k-points): 85 s on 4 vCPUs (Intel Xeon Platinum 8259CL).", "r²SCAN single point with density of states (12 atoms, 63 k-points, 504-point k-mesh for the density of states): 49 s on 4 vCPUs (Intel Xeon Platinum 8488C).", "r²SCAN+SOC single point with density of states (12 atoms, 63 k-points, 504-point k-mesh for the density of states): 40 s on 16 vCPUs (AMD EPYC).", "Together these used 33 vCPU-minutes."]}}